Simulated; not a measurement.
{"formula": "TiCuIn", "space_group": "P6_3/mmc", "property": "magnetic ordering temperature, exchange couplings and magnons", "method": {"name": "r²SCAN linear response, with a classical Monte Carlo", "program": "The DFT code and UppASD 6.0.2"}, "notes": ["The spins are turned slightly, with all the electrons free to relax, and the energy is mapped on E = −Σ J e·e over pairs of unit vectors, so a positive J favours parallel spins.", "The model leaves out anisotropy, which can hold a collinear order against a small gain.", "The Curie–Weiss temperature is much rougher than an ordering temperature, and can have the wrong sign where couplings compete.", "A coupling's neighbours are the number of such pairs that an atom of its first site has, on average.", "The remaining notes are on the crystal's structure and ground state.", "r²SCAN can give a metal moments that are too large, or that the real one lacks, and can choose the wrong order."], "caution": "Some of these results are doubtful; see the notes after them.", "values": {"neel_temperature_K": null, "mean_field_temperature_K": null, "curie_weiss_temperature_K": 8.3, "model_keeps_the_order": false, "magnon_bandwidth_meV": null, "mean_spins_with_what_they_induce_μB": {"Ti": 0.89}, "chief_couplings": [{"pair": "Ti–Ti", "distance_Å": 2.93, "neighbours": 2, "spins": "parallel", "J_meV": 10.1}, {"pair": "Ti–Ti", "distance_Å": 4.44, "neighbours": 6, "spins": "67% opposed", "J_meV": -5.1}, {"pair": "Ti–Ti", "distance_Å": 5.32, "neighbours": 4, "spins": "parallel", "J_meV": -0.7}, {"pair": "Ti–Ti", "distance_Å": 5.32, "neighbours": 8, "spins": "opposed", "J_meV": 0.3}, {"pair": "Ti–Ti", "distance_Å": 5.86, "neighbours": 2, "spins": "parallel", "J_meV": 0.9}, {"pair": "Ti–Ti", "distance_Å": 7.69, "neighbours": 6, "spins": "67% opposed", "J_meV": -0.6}, {"pair": "Ti–Ti", "distance_Å": 8.23, "neighbours": 12, "spins": "67% opposed", "J_meV": 0.6}, {"pair": "Ti–Ti", "distance_Å": 8.79, "neighbours": 2, "spins": "parallel", "J_meV": 3.4}]}, "structure": {"cell": {"a": 4.439, "c": 5.863}, "sites": [["Ti", "2a", 0, 0, 0], ["Cu", "2c", "1/3", "2/3", 0.25], ["In", "2d", "1/3", "2/3", 0.75]], "relaxed_in": "r²SCAN", "starting_structure": "a calculated one from the Alexandria database"}, "ground_state": {"method": "r²SCAN", "program": "dft", "energy_above_hull_meV_per_atom": 58, "magnetic_order": "antiferromagnetic"}, "notes_on_the_results": {"notes": ["In this calculation it is a metal.", "All of one atom's couplings add up to: Ti +34.8 meV. In such a sum each counts as positive where it favours this order. The model fades them out between 12 and 24 Å, and each sum is of the faded ones, though the chief couplings are given whole. Pairs that the crystal's symmetry relates have different couplings in this order, which no Heisenberg model on a rigid lattice would give. The couplings are therefore averaged, and then add up to: Ti +45.1 meV. In the model, parallel spins lie 21 meV per spin above this order, with the structure held.", "Cooled in UppASD, the model ends in a spiral or canted state, 1.8 meV per spin below this order. That gain is 7.3% of the cooled state's energy. In that state the Ti–Ti pairs at 4.44 Å that are parallel in this order have a mean cosine of −0.50, and the Ti–Ti pairs at 4.44 Å that are opposed in this order have a mean cosine of −0.50. That is for the averaged couplings. With those that were calculated, a small turn lowers this order's energy markedly, so a canted state or another order may lie lower.", "In a classical Monte Carlo (UppASD) the cooled state orders at 135 K, against 188 K in mean field. Since that state isn't the collinear order that was calculated, neither of its temperatures is given as a value. Couplings from small turns may not hold so far from the calculated order, so they suggest only that turning some spins would lower it. Moments this small change their size as they turn, which the model leaves out, so the temperatures may be wrong by a factor of two or more.", "The response is on a k-mesh of 500 points, with a smearing of 0.1 eV.", "A metal's distant couplings converge slowly. In our test on 142 metals of up to 16 atoms, by the force theorem, a k-mesh 1.5 times as fine, with the couplings faded out by 36 Å, changed the mean-field temperature by a median 1%. It changed those stiffnesses and magnon speeds that we would give as values by a median 3%, and one in ten by over 14%, and it reversed the order's stability against small turns in 9 of the metals.", "The remaining notes are on the crystal's structure and ground state.", "Another structure of this formula, one from OQMD in space group Cmcm, lies 15 meV per atom below the crystal."]}, "run_times": {"this_property": ["r²SCAN single point (12 atoms, 72 k-points, spin-polarised, light settings): 10 s on 4 vCPUs (Intel Xeon).", "r²SCAN single point with exchange couplings (12 atoms, 500 k-points, spin-polarised): 14 min on 16 vCPUs (Intel Xeon).", "UppASD, classical Heisenberg Monte Carlo temperature scan with the model's ground state (4 spins and 2,360 couplings per cell, supercells of some thousands of spins): 8.7 min on 4 vCPUs (Intel Xeon).", "Together these used 4.4 vCPU-hours."]}}